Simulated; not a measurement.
{"formula": "Cu3TiF8", "space_group": "C222", "property": "relaxed structure and formation energy", "method": {"name": "r²SCAN+U (U = 1.4 eV on Ti)", "program": "dft", "known_error": "On oxides and halides with a U in our tests, it missed measured formation enthalpies by 0.03 eV per atom and volumes by 1% on average. Its competing phases and elements may have used any of our builds. Put on one zero, their energies agreed within 0.13 meV per atom in nine of ten, but about one magnetic run in fifty ended in another state."}, "notes": ["A learned potential took the relaxation's first steps, and DFT finished it. No distortion of lower symmetry was looked for, except any that an order of spins or orbitals brings, so the crystal may be unstable against one.", "The hull is built from a list of measured and predicted phases of these elements, in the same method. Most of those were relaxed by a learned potential and then loosely by DFT, which in a few left the potential's cell as it was.", "The energies of the metals with a U, and of O₂, F₂ and Cl₂, each have a shift that is fitted to measured formation enthalpies.", "In our tests on fluorides of Cr and Co, the method favoured the metal's higher valence by about 0.2 eV per metal atom, which bears on the energy above the hull.", "The states at the Fermi level are averaged over about 0.1 eV.", "A label such as Cu1 counts that element's sites, in the structure's order.", "The formation energy is relative to fcc Cu, Ti's fitted energy and F₂'s fitted energy.", "Our list of phases has no other structure of this formula, so none was compared.", "r²SCAN+U can choose the wrong magnetic order, or give one to a crystal that really has none."], "caution": "Some of these results are doubtful; see the notes after them.", "values": {"formation_energy_eV_per_atom": -2.283, "energy_above_hull_meV_per_atom": 148, "band_gap_eV": 0.0, "states_at_fermi_level_per_eV_per_atom": 0.45, "unenhanced_sommerfeld_coefficient_mJ_per_K2_per_mol_of_atoms": 1.06, "density_g_per_cm3": 3.92, "volume_Å3_per_atom": 13.79, "magnetic_order": "ferromagnetic", "kind_of_order_is_decided_in_this_method": true, "net_moment_μB_per_formula_unit": 1.0, "dimensions_of_bonding": 3, "is_polar": false, "nearest_neighbours_Å": {"Ti–F": 1.87, "Cu–F": 1.94}, "neighbours": {"Cu1": "6 F (2 at 1.94 and 4 at 2.22 Å, the nearest two 180° apart) [CuF₆ octahedron, uneven bonds, angles 71 to 110°]", "Cu2": "6 F (2 at 2.03, 2 at 2.23 and 2 at 2.32 Å)", "Ti": "6 F (4 at 1.87 and 2 at 1.92 Å) [TiF₆ octahedron, angles 84 to 96°]", "F1": "3 Cu (1 at 1.94 and 2 at 2.03 Å)", "F2": "1 Ti at 1.92 Å and 2 Cu at 2.23 Å", "F3": "1 Ti at 1.87 Å and 2 Cu at 2.22 and 2.32 Å"}, "shortest_distances_of_other_pairs_Å": {"Cu–Ti": 3.16, "Cu–Cu": 3.16}, "lowest_mixture_of_other_formulas": [{"formula": "CuTiF6", "space_group": "P-1", "share_of_atoms": 0.667, "formation_energy_eV_per_atom": -2.954, "structure_is_from": "the Materials Project"}, {"formula": "CuF2", "space_group": "P2_1/c", "share_of_atoms": 0.25, "formation_energy_eV_per_atom": -1.847, "structure_is_from": "the Materials Project"}, {"formula": "Cu", "share_of_atoms": 0.083}], "energy_above_that_mixture_meV_per_atom": 148}, "structure": {"cell": {"a": 5.281, "b": 9.933, "c": 6.311}, "sites": [["Cu", "2a", 0, 0, 0], ["Cu", "4k", 0.25, 0.25, 0.7705], ["Ti", "2d", 0, 0, 0.5], ["F", "4g", 0, 0.195, 0], ["F", "4h", 0, 0.1937, 0.5], ["F", "8l", 0.2429, 0.0192, 0.7136]], "relaxed_in": "r²SCAN+U (U = 1.4 eV on Ti)", "before_relaxation": {"source": "a calculated one from the Alexandria database", "space_group": "C222", "cell": {"a": 5.329, "b": 10.127, "c": 6.398}, "sites": [["Cu", "2a", 0, 0, 0], ["Cu", "4k", 0.25, 0.25, 0.7714], ["Ti", "2d", 0, 0, 0.5], ["F", "4g", 0, 0.1936, 0], ["F", "4h", 0, 0.192, 0.5], ["F", "8l", 0.2441, 0.0212, 0.7108]]}}, "notes_on_the_results": {"notes": ["Through its 6 F, Cu1 shares edges with 4 Cu and 2 Ti. Through its 6 F, Cu2 shares edges with 2 Cu and 2 Ti, and corners with 4 Cu (Cu–F–Cu 149 to 151°). Through its 6 F, Ti shares edges with 6 Cu.", "Occupations of the d shells' natural orbitals, out of 1 for each spin, with U = 1.4 eV on Ti: Ti, majority 0.25 × 2, 0.23, 0.16, 0.15 and minority 0.25, 0.24, 0.15 × 3.", "The crystal comes out as a metal with its U, which suits insulators: a U favours moments, and an order of charges or orbitals that would open a gap can be missed."]}, "run_times": {"relaxation_and_ground_state": ["The learned potential PET-MAD, first guess at the structure, which DFT may not use (12 atoms): 10 s on 4 vCPUs (AMD EPYC).", "r²SCAN+U single point, 7 runs (12 atoms): from 15 s (160 k-points, light settings) to 29 s (192 k-points, spin-polarised, light settings) on 4 vCPUs (AMD EPYC), summing to 2.9 min.", "r²SCAN+U single point, 10 runs (spin-polarised): from 9 s (12 atoms, 160 k-points, light settings) to 58 s (24 atoms, 288 k-points) on 16 vCPUs (AMD EPYC), summing to 4.2 min.", "r²SCAN+U relaxation, 2 runs (spin-polarised): 27 s (12 atoms, 240 k-points, 6 steps) and 1.9 min (24 atoms, 288 k-points, 5 steps) on 16 vCPUs (AMD EPYC).", "r²SCAN+U single point with band energies, 2 runs (12 atoms, 576 k-points, spin-polarised): 23 s (bands at 8 k-points) and 46 s (bands at 220 k-points) on 16 vCPUs (AMD EPYC).", "Together these used 2.3 vCPU-hours."]}}